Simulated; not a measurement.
{"material": "amorphous Zr₆₆La₃₄ oxide", "family": "optical oxide films and glasses", "design": {"base": "Zr", "second": "La", "second_percent": 34, "third": null, "third_percent": 0, "fourth": null, "fourth_percent": 0}, "nominal_atomic_percent": {"La": 12.01, "O": 64.66, "Zr": 23.32}, "method": "One cell of this glass, which learned potentials quenched from the melt and DFT then relaxed. One cell's values scatter about the glass's. Springs kept the hot anions from pairing. So fast a quench leaves more disorder than a real glass has, and the composition may really crystallise or unmix. VASP then calculated the cells in r²SCAN+rVV10 at one k-point, without spin. A cell counts as relaxed if no force is over 0.15 eV/Å. A learned potential proposes how the ions follow a strain or a field, and directions in which it slides are pinned. That can leave one cell's modulus a fifth too high. The moduli are Voigt's averages, an upper bound. Neighbours are counted within 1.32 times the cation's usual distance to its three nearest anions, and their means are over the cations. The mean bond length averages each kind of bond's median. The formation energy is from the elements' crystals and molecules, whose runs had their own cutoff and k-meshes, with no correction. The electrons' responses are plain r²SCAN's. The spectrum is of independent electrons on a finer mesh, with the empty bands raised by HSE06's shift. Tauc's line is fitted where α is 30,000 to 200,000 per cm, and no gap is given where it ends well below the cells' lowest transitions. The index is at 633 nm, from ε∞ in a finite field, with that spectrum's dispersion.", "check_against_measurements": {"summary": "Against measurements on dense films and bulk glasses of oxides and oxynitrides, this method's mean error, and its root-mean-square error in a change, were: density 1% low and 5% (45 cases); Young's modulus 18% low and 21% (29 cases); index 1% high and 3% (34 cases); dielectric constant κ 3% low and 37% (76 cases); Tauc gap 13% low and 23% (31 cases, and 1 with no value). Over amorphous materials of all sorts, they were 1% high and 2% for 50 bond lengths, and 1% high and 13% for 53 coordination numbers. No formation energy or thermal conductivity was compared.", "properties": {"density": {"bar": "met", "least_change_taken_as_resolved": "12%"}, "Young's modulus": {"bar": "missed, with an error in a change of 21% (23% among films), against a bar of 11% and 64% for predicting no change", "least_change_taken_as_resolved": "26%"}, "refractive index": {"bar": "missed, with an error in a change of 4.1% among films, against a bar of 3.5% and 19% for predicting no change", "least_change_taken_as_resolved": "7%"}, "dielectric constant κ": {"bar": "missed, with an error in a change of 37% (45% among films), against a bar of 15% and 90% for predicting no change", "least_change_taken_as_resolved": "57%"}, "Tauc gap": {"bar": "missed, with an error in a change of 23%, against a bar of 9% and 39% for predicting no change", "least_change_taken_as_resolved": "26%"}, "mean bond length": {"bar": "missed, with an error in a change of 2.7% among films, against a bar of 2% and 22% for predicting no change", "least_change_taken_as_resolved": "4%"}, "mean coordination number": {"bar": "missed, with an error in a change of 13% (15% among films), against a bar of 10% and 69% for predicting no change", "least_change_taken_as_resolved": "17%"}}}, "known_limit": "In the comparison with measurements, five of nine films with much La or Zr had a calculated κ of 1.6 to 1.8 times the measured one, though two of LaLuO₃ had a third too little. So a rise in κ that comes from adding either may not be real.", "atoms_in_the_cell": {"La": 12, "O": 64, "Zr": 23}, "density_g_per_cm3": 5.953, "youngs_modulus_gpa": 116.89, "mean_coordination": 6.8, "mean_bond_length_angstrom": 2.282, "formation_energy_ev_per_atom": -3.725, "static_dielectric_constant": 25.356, "refractive_index": 2.169, "tauc_gap_ev": 5.11, "bulk_modulus_gpa": 97.421, "shear_modulus_gpa": 44.957, "electronic_dielectric_constant": 4.55, "hse06_gap_between_levels_at_gamma_ev": 5.01, "failures": [], "structure_from_the_learned_potential": {"cubic_cell_side_angstrom": 11.034, "positions_angstrom": {"La": [[6.505, 3.464, 8.425], [2.342, 3.303, 3.158], [9.801, 9.086, 5.873], [5.262, 5.559, 2.053], [10.005, 8.74, 9.921], [3.319, 2.07, 10.552], [4.306, 5.99, 9.368], [0.738, 10.23, 2.199], [1.624, 3.242, 7.392], [1.108, 5.637, 0.434], [3.049, 9.175, 0.079], [4.743, 0.283, 2.554]], "O": [[0.282, 3.458, 0.771], [8.755, 8.523, 8.015], [0.695, 10.708, 4.767], [1.317, 7.183, 5.196], [10.713, 2.249, 6.234], [1.167, 1.824, 9.571], [3.214, 9.053, 6.502], [7.066, 1.203, 7.638], [8.109, 5.486, 8.805], [2.611, 9.377, 3.602], [3.147, 10.945, 9.203], [5.281, 9.968, 10.189], [6.244, 7.579, 9.329], [4.354, 6.985, 4.072], [10.216, 3.523, 8.723], [9.809, 8.814, 1.314], [5.993, 7.466, 6.025], [4.611, 7.094, 0.334], [8.804, 2.233, 3.544], [8.849, 0.395, 5.979], [4.233, 3.014, 7.704], [10.111, 0.612, 0.74], [0.334, 2.148, 3.158], [3.368, 1.265, 4.276], [0.497, 4.854, 3.358], [8.05, 3.381, 6.536], [2.881, 3.62, 5.353], [3.206, 5.996, 7.099], [2.757, 4.459, 10.303], [10.044, 6.226, 10.212], [7.481, 6.886, 0.676], [4.543, 0.355, 6.636], [2.907, 5.53, 2.381], [4.607, 2.714, 1.53], [2.776, 0.304, 1.204], [7.897, 9.887, 10.689], [9.959, 7.549, 4.021], [4.951, 9.079, 1.87], [9.601, 5.648, 1.629], [1.946, 0.827, 6.89], [9.049, 4.701, 4.153], [9.632, 10.611, 3.335], [6.823, 3.837, 2.568], [5.209, 10.142, 4.545], [1.561, 7.847, 1.653], [5.818, 5.513, 7.564], [6.353, 4.45, 10.751], [0.826, 6.615, 8.676], [9.284, 6.5, 6.527], [6.257, 1.671, 4.908], [0.939, 9.804, 10.354], [6.938, 0.8, 1.515], [5.694, 1.728, 10.132], [5.506, 4.148, 5.077], [7.574, 9.271, 5.134], [8.746, 3.363, 0.678], [8.305, 1.852, 9.68], [3.265, 8.134, 8.89], [10.175, 0.457, 8.684], [6.997, 6.682, 3.325], [0.344, 4.965, 6.592], [7.383, 9.022, 2.302], [0.586, 9.209, 7.537], [6.354, 9.88, 7.793]], "Zr": [[1.881, 7.568, 7.268], [6.657, 10.927, 5.958], [6.888, 0.197, 9.472], [6.227, 8.504, 0.314], [9.155, 1.843, 7.497], [7.261, 7.209, 7.709], [2.397, 7.343, 3.439], [10.299, 1.165, 4.575], [7.443, 3.431, 4.558], [8.766, 7.352, 2.425], [10.13, 5.532, 8.163], [1.143, 10.97, 8.57], [8.371, 5.298, 10.915], [2.696, 10.648, 5.324], [9.959, 3.673, 2.474], [4.748, 5.852, 5.872], [8.57, 10.609, 1.651], [10.57, 5.783, 4.941], [6.61, 2.696, 0.881], [4.347, 9.784, 8.082], [6.076, 8.384, 4.022], [4.43, 2.335, 5.812], [10.299, 2.131, 10.463]]}}, "structure_relaxed_by_dft": {"cubic_cell_side_angstrom": 11.013, "positions_angstrom": {"La": [[6.507, 3.46, 8.4], [2.347, 3.288, 3.134], [9.821, 9.064, 5.825], [5.229, 5.535, 2.045], [10.011, 8.763, 9.899], [3.324, 2.072, 10.523], [4.311, 5.958, 9.35], [0.728, 10.25, 2.155], [1.667, 3.324, 7.434], [1.094, 5.632, 0.383], [3.056, 9.154, 0.066], [4.721, 0.277, 2.555]], "O": [[0.297, 3.453, 0.762], [8.775, 8.484, 7.992], [0.679, 10.658, 4.811], [1.306, 7.188, 5.184], [10.707, 2.285, 6.217], [1.191, 1.84, 9.525], [3.19, 9.007, 6.492], [7.051, 1.192, 7.611], [8.069, 5.474, 8.797], [2.601, 9.373, 3.578], [3.168, 10.905, 9.159], [5.279, 9.945, 10.147], [6.245, 7.577, 9.314], [4.312, 6.946, 4.058], [10.231, 3.565, 8.727], [9.777, 8.805, 1.316], [5.88, 7.465, 6.025], [4.593, 7.082, 0.333], [8.803, 2.217, 3.54], [8.849, 0.379, 5.971], [4.225, 2.988, 7.711], [10.069, 0.621, 0.738], [0.358, 2.092, 3.114], [3.356, 1.265, 4.283], [0.49, 4.811, 3.376], [8.048, 3.382, 6.535], [2.926, 3.668, 5.345], [3.16, 5.922, 7.131], [2.751, 4.427, 10.22], [9.97, 6.287, 10.201], [7.437, 6.853, 0.699], [4.554, 0.313, 6.628], [2.869, 5.512, 2.344], [4.583, 2.751, 1.546], [2.777, 0.34, 1.204], [7.881, 9.888, 10.674], [9.958, 7.508, 3.991], [4.922, 9.075, 1.834], [9.58, 5.62, 1.615], [1.975, 0.87, 6.864], [9.025, 4.684, 4.142], [9.62, 10.578, 3.35], [6.832, 3.845, 2.556], [5.212, 10.12, 4.532], [1.549, 7.832, 1.612], [5.803, 5.508, 7.519], [6.321, 4.442, 10.728], [0.849, 6.611, 8.772], [9.228, 6.468, 6.504], [6.251, 1.66, 4.898], [0.951, 9.849, 10.348], [6.905, 0.803, 1.543], [5.701, 1.72, 10.132], [5.504, 4.12, 5.07], [7.561, 9.195, 5.161], [8.722, 3.335, 0.669], [8.297, 1.892, 9.605], [3.264, 8.09, 8.87], [10.18, 0.486, 8.689], [6.974, 6.655, 3.334], [0.389, 5.063, 6.634], [7.355, 9.005, 2.307], [0.588, 9.188, 7.553], [6.386, 9.815, 7.765]], "Zr": [[1.854, 7.514, 7.278], [6.661, 10.891, 5.945], [6.873, 0.188, 9.438], [6.221, 8.488, 0.309], [9.145, 1.842, 7.468], [7.229, 7.234, 7.656], [2.37, 7.34, 3.407], [10.306, 1.166, 4.572], [7.43, 3.43, 4.545], [8.744, 7.335, 2.411], [10.089, 5.557, 8.18], [1.169, 10.973, 8.541], [8.334, 5.284, 10.894], [2.685, 10.61, 5.326], [9.951, 3.654, 2.465], [4.675, 5.791, 5.86], [8.539, 10.594, 1.676], [10.543, 5.764, 4.946], [6.588, 2.694, 0.892], [4.364, 9.721, 8.057], [6.047, 8.334, 4.055], [4.421, 2.307, 5.807], [10.278, 2.131, 10.426]]}}, "run_times": ["melt and quench on the learned potential PET-MAD-S 1.6 (with VASP's single points, to correct its pressure), 6 runs (99 to 102 atoms): 5,118 to 9,696 s each on 4 vCPUs (AMD EPYC).", "r²SCAN+rVV10 relaxation in VASP, 6 runs (99 to 102 atoms): 401 to 1,332 s each on 16 vCPUs (AMD EPYC, Intel Xeon).", "r²SCAN response to a field in VASP, 4 runs (99 to 102 atoms): 1,624 to 4,077 s each on 16 vCPUs (AMD EPYC, Intel Xeon).", "r²SCAN+rVV10 force constants in VASP, 4 runs (99 to 102 atoms): 831 to 1,264 s each on 16 vCPUs (AMD EPYC).", "r²SCAN+rVV10 elastic constants in VASP, 6 runs (99 to 102 atoms): 1,234 to 2,206 s each on 16 vCPUs (AMD EPYC, Intel Xeon).", "HSE06 levels in VASP, 4 runs (99 to 102 atoms): 348 to 581 s each on 16 vCPUs (AMD EPYC).", "r²SCAN optical spectrum in VASP, 4 runs (99 to 102 atoms): 794 to 1,352 s each on 16 vCPUs (AMD EPYC, Intel Xeon)."]}